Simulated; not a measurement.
{"formula": "SbTe3", "space_group": "Pmmm", "property": "electric field gradients and quadrupole couplings", "method": {"name": "r²SCAN+rVV10", "program": "dft", "known_error": "In our tests on 74 crystals, 83 quadrupole couplings of various elements lay typically 10% from the measured ones, and within 25% four times in five, though small ones can be far off."}, "notes": ["The gradients are for atoms at rest. Vzz is the tensor's principal value of largest size. A coupling is the size of eQVzz/h, for the isotope's tabulated quadrupole moment Q (Stone, IAEA, INDC(NDS)-0833, 2021). A site's number counts its element's sites in the structure's order.", "Spin–orbit coupling is left out, which can move the gradients at and beside Sb and Te. In our tests it moved some heavy elements' by next to nothing, and Bi's in Bi₂Se₃ by over half."], "caution": "Some of these results are doubtful; see the notes after them.", "structure": {"cell": {"a": 3.065, "b": 4.308, "c": 9.506}, "sites": [["Sb", "1a", 0, 0, 0], ["Te", "1c", 0, 0, 0.5], ["Te", "2r", 0, 0.5, 0.233]], "relaxed_in": "r²SCAN+rVV10", "starting_structure": "a calculated one from the Alexandria database"}, "values": {"sites": {"Sb": {"Vzz_1e21_V_per_m2": -11.8, "asymmetry": 0.23, "Vzz_axis": "along a (towards a neighbouring Sb)", "isotope": "121Sb", "quadrupole_coupling_size_MHz": 155, "highest_NQR_line_MHz": 46.1}, "Te1": {"Vzz_1e21_V_per_m2": 23.8, "asymmetry": 0.82}, "Te2": {"Vzz_1e21_V_per_m2": 14.4, "asymmetry": 0.65}}}, "ground_state": {"method": "r²SCAN+rVV10", "program": "dft", "energy_above_hull_meV_per_atom": 112, "magnetic_order": "none"}, "notes_on_the_results": {"notes": ["At Sb, a coarser mesh of k-points changes the gradient by 6%.", "By Löwdin's projections, Sb's p orbital along the axis of Vzz holds 1.08 electrons, and the two across it 0.99 each on average. These counts move charge from anions to cations, so they compare only between sites with like neighbours, and to about 0.03 electron. In our tests an imbalance of under 0.2 electron followed the gradient poorly.", "At Te1 and Te2, a coarser mesh of k-points may change the gradient by up to a quarter, or by 0.04 × 10²¹ V/m² where it is small.", "Where the asymmetry is near 1, Vzz's sign and axis say little.", "The remaining notes are on the crystal's structure and ground state.", "The crystal's relaxation began in space group P2/m with 4 atoms in the primitive cell, and ended within 0.03 Å of the higher symmetry of space group Pmmm."]}, "run_times": {"this_property": ["r²SCAN+rVV10 single point with electric field gradients, 2 runs (4 atoms): 20 s (3,150 k-points) and 46 s (7,776 k-points) on 16 vCPUs (AMD EPYC).", "r²SCAN+rVV10 single point (4 atoms, 1,650 k-points): 16 s on 16 vCPUs (AMD EPYC).", "Together these used 22 vCPU-minutes."]}}